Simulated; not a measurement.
{"formula": "Rb3Ag2PdF9", "space_group": "P-3m1", "property": "magnetic ground state among collinear orders", "method": {"name": "r²SCAN", "program": "dft", "known_error": "On oxides and halides that come out as metals without a U in our tests, it told rightly whether a magnet has a net moment or is an antiferromagnet in 25 of 44, and gave moments to 32 of 38 that have no magnetic order. Its competing phases and elements may have used any of our builds. Put on one zero, their energies agreed within 0.13 meV per atom in nine of ten, but about one magnetic run in fifty ended in another state."}, "notes": ["The moments are spins alone, and a site's is that within a sphere whose radius is about 0.4 of its atom's shortest bond.", "A label such as F1 counts that element's sites, in the structure's order.", "The polarisation is averaged over about 0.1 eV.", "Without a U, r²SCAN can turn an insulating oxide or halide with moments into a metal.", "r²SCAN can give a metal moments that are too large, or that the real one lacks, and can choose the wrong order."], "caution": "Some of these results are doubtful; see the notes after them.", "values": {"magnetic_order": "ferrimagnetic", "kind_of_order_is_decided_in_this_method": true, "net_moment_μB_per_formula_unit": 0.0, "site_moments_μB": {"Ag": -0.21, "Pd": 0.47, "F1": -0.06}, "spin_polarisation_at_fermi_level_percent": 100, "whole_band_gap_of_the_insulating_spin_eV": 0.79, "list_of_orders": [{"order": "the ground state's order (spins opposed in all of the Ag–Pd pairs at 4.30 Å)", "energy_meV_per_magnetic_atom": 0}, {"order": "no moments", "energy_meV_per_magnetic_atom": 18.9}]}, "structure": {"cell": {"a": 6.144, "c": 7.533}, "sites": [["Rb", "1a", 0, 0, 0], ["Rb", "2d", "1/3", "2/3", 0.3133], ["Ag", "2d", "1/3", "2/3", 0.8232], ["Pd", "1b", 0, 0, 0.5], ["F", "3e", 0.5, 0, 0], ["F", "6i", 0.1572, 0.8428, 0.6533]], "relaxed_in": "r²SCAN", "starting_structure": "a calculated one from the Alexandria database"}, "ground_state": {"method": "r²SCAN", "program": "dft", "energy_above_hull_meV_per_atom": 0}, "notes_on_the_results": {"notes": ["By their coarse meshes of k-points, the list's energies can be several meV off.", "The pairs that F bridges at over 140° are Ag–F–Pd at 4.30 Å (180°), all opposed; and Ag–F–Ag at 4.44 Å (180°), all parallel. The sites' moments are cancelled by an opposed spin that is spread over the other atoms and between them.", "This is the lowest state found from 11 collinear starts. The list's distances and energies, per Pd, are from rougher runs with fewer k-points, on the structure relaxed from parallel spins. Some spins of a parallel start turned over by themselves, so there is no relaxed parallel state to compare with.", "It is a half-metal, with its gap in the spin of the negative moments."]}}